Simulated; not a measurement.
{"formula": "MnVO3", "space_group": "P-1", "property": "dielectric response", "method": {"name": "r²SCAN+U (U = 1.7 eV on Mn and 1 eV on V) finite displacements for the vibrations and the Born charges, by forces and Berry phases, and HSE06 perturbation theory for the electronic permittivity, at 0 K, in its magnetic order", "program": "dft", "known_error": "In our tests of this method on magnetic insulators in which HSE06 gave a value, most of them with a U, the electronic permittivity was typically 5% from the measured one (12 crystals, whose mean errors reached 10%), and the static one typically 7% (15, many measured at room temperature, whose mean errors reached 21%)."}, "notes": ["Perturbation theory here doesn't take r²SCAN with spin, so the electronic permittivity is HSE06's, on the same structure.", "The indices and the reflectance, at normal incidence, hold well below the gap and above the vibrations, and the polarisability is by Clausius and Mossotti's relation. A single permittivity is a mean over directions, and the single index and the reflectance follow from the mean electronic permittivity. The principal indices are listed lowest first, and the birefringence is their spread.", "Tensors have x along a and y in the plane of a and b, and a Born tensor is that of the atom at its site's listed position, with a row for each direction of the field. An element's sites are numbered in the structure's order.", "The listed frequencies are harmonic, at Γ and transverse, with each degenerate set given once. Stability away from Γ wasn't calculated.", "The remaining notes are on the crystal's structure and ground state.", "In our tests on oxides, the gap in r²SCAN with a U missed measured ones by 0.5 eV on average, and was about as often too wide as too narrow.", "r²SCAN+U can choose the wrong magnetic order, or give one to a crystal that really has none.", "With a U, an order of the d orbitals can distort a crystal far more than it really does."], "caution": "Some of these results are doubtful; see the notes after them.", "structure": {"cell": {"a": 5.012, "b": 5.099, "c": 5.515, "alpha": 62.56, "beta": 64.61, "gamma": 61.57}, "sites": [["Mn", "2i", 0.1449, 0.1371, 0.08], ["V", "2i", 0.354, 0.3365, 0.4521], ["O", "2i", 0.0751, 0.4464, 0.2714], ["O", "2i", 0.2805, 0.9343, 0.7293], ["O", "2i", 0.4713, 0.7141, 0.2645]], "relaxed_in": "r²SCAN+U (U = 1.7 eV on Mn and 1 eV on V)", "starting_structure": "a calculated one from the Open Quantum Materials Database"}, "values": {"static_permittivity": 19.6, "electronic_permittivity": 5.8, "ionic_permittivity": 13.8, "refractive_index": 2.41, "principal_refractive_indices": [2.235, 2.376, 2.602], "birefringence": 0.368, "reflectance_below_the_gap": 0.171, "electronic_polarisability_Å3_per_formula_unit": 7.79, "static_permittivity_tensor": [[24.3, 0.4, 4.7], [0.4, 18.0, -0.5], [4.7, -0.5, 16.6]], "electronic_permittivity_tensor": [[6.5, -0.01, 0.64], [-0.01, 5.65, -0.04], [0.64, -0.04, 5.27]], "born_charges_e": [{"site": "Mn", "mean": 2.58, "tensor": [[2.54, -0.25, 0.03], [-0.05, 2.35, 0], [-0.11, -0.07, 2.85]]}, {"site": "V", "mean": 4.79, "tensor": [[5.95, -0.06, 0.65], [0.04, 5.02, -0.11], [0.82, -0.29, 3.38]]}, {"site": "O1", "mean": -2.3, "tensor": [[-3.21, 0.67, -0.77], [0.72, -1.87, -0.04], [-0.76, -0.1, -1.82]]}, {"site": "O2", "mean": -2.4, "tensor": [[-2.01, 0.39, 0.61], [0.16, -3.15, -0.31], [0.59, -0.05, -2.05]]}, {"site": "O3", "mean": -2.66, "tensor": [[-3.27, -0.77, -0.51], [-0.86, -2.34, 0.46], [-0.54, 0.5, -2.37]]}], "infrared_active_frequencies_cm-1": [198, 203, 239, 275, 346, 373, 387, 433, 462, 535, 550, 672], "permittivity_that_each_adds": [0.79, 2.48, 0.76, 2.81, 1.21, 0.83, 1.01, 1.2, 0.95, 1.19, 0.44, 0.15], "other_optical_frequencies_cm-1": [158, 193, 212, 238, 249, 278, 301, 362, 378, 434, 460, 478, 580, 607, 673], "highest_polar_longitudinal_frequency_cm-1": 781}, "ground_state": {"method": "r²SCAN+U", "program": "dft", "energy_above_hull_meV_per_atom": 13, "magnetic_order": "antiferromagnetic"}, "notes_on_the_results": {"notes": ["Of the 13.8 that the ions add to the mean permittivity, 2.81 comes from the vibration at 275 cm⁻¹ (kinetic energy 80% O and 16% V), 2.48 from that at 203 cm⁻¹ (58% Mn and 33% O) and 1.21 from that at 346 cm⁻¹ (77% O and 18% V). The lowest vibration that adds 0.1 or more is at 198 cm⁻¹ (59% Mn, 25% V and 16% O), and adds 0.79. The polar vibrations' mean frequency, weighted by what each adds and taken over inverse squares, is 285 cm⁻¹.", "The lowest optical vibration's kinetic energy is 88% Mn, and the highest one's 91% O.", "Where the gap without exact exchange is narrow or closed, as it is here, HSE06's electronic permittivity can be far off.", "The structure's symmetry forbids piezoelectricity.", "For comparison, the crystal was relaxed again and calculated wholly in PBEsol, with a U of 3.9 eV on Mn and 2.4 eV on V. Its volume there is 0.1% larger. Its gap on the k-mesh is then 1.43 eV. That gives a mean electronic permittivity of 6.96 and a static one of 21.4, with the lowest vibration at 155 cm⁻¹. That relaxation, and any run in PBEsol with phonons or Berry phases, count in this record's times, but not in its values.", "The remaining notes are on the crystal's structure and ground state.", "The crystal's relaxation began in space group R-3 with 10 atoms in the primitive cell, and didn't keep that symmetry.", "The pattern of the opposed spins is in doubt, since the order that was lowest in rougher runs seems to lack a change of structure by which the ground state gained.", "Against the structure on which the magnetic orders were first compared, the lowest one's relaxation strains the crystal by up to 2.9% and shifts atoms by up to 0.08 Å."]}, "run_times": {"this_property": ["r²SCAN+U finite-difference Γ-point phonons with their ground state (20 atoms, 108 k-points, spin-polarised): 14 min on 16 vCPUs (Intel Xeon).", "r²SCAN+U single point with Berry-phase polarisation, 31 runs (20 atoms, 245 k-points, spin-polarised): 35 s to 3.5 min each on 16 vCPUs (Intel Xeon), summing to 59 min.", "HSE06 single point (20 atoms, 48 k-points, spin-polarised): 11 min on 16 vCPUs (Intel Xeon).", "HSE06 DFPT permittivity and Born charges with their ground state (20 atoms, 48 k-points, further k-points of its own for the field's response, spin-polarised): 14 min on 32 vCPUs (Intel Xeon).", "PBEsol+U single point, 4 runs (20 atoms, spin-polarised): from 8 s (24 k-points, light settings) to 15 s (48 k-points) on 4 vCPUs (AMD EPYC), summing to 47 s.", "PBEsol+U single point (20 atoms, 196 k-points, spin-polarised): 20 s on 16 vCPUs (AMD EPYC).", "PBEsol+U search for the lowest filling of the orbitals, 2 runs (20 atoms, 18 k-points, spin-polarised, light settings): 7 to 90 s each on 4 vCPUs (AMD EPYC).", "PBEsol+U relaxation (20 atoms, 48 k-points, spin-polarised, 8 steps): 17 s on 16 vCPUs (AMD EPYC).", "PBEsol+U single point with band energies, 3 runs (20 atoms, 196 k-points, spin-polarised): from 16 s (bands at 30 k-points) to 29 s (bands at 134 k-points) on 16 vCPUs (AMD EPYC), summing to 62 s.", "PBEsol+U DFPT Γ-point phonons, permittivity and Born charges with their ground state (20 atoms, 108 k-points, further k-points of its own for the field's response, spin-polarised): 4.2 min on 16 vCPUs (Intel Xeon).", "Together these used 31 vCPU-hours."]}}